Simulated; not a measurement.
{"series": "Au in conducting nitrides, on a non-metal's site", "what_changes": "the host", "about": "These values are gathered from the members' own records, and the series may have further members that aren't given here. A pair of members is compared in the methods that have both. The methods disagree on it if two put it in opposite orders, each by more than any stated margin, and it's otherwise too close to tell if one is within that margin. Signs are counted likewise. A percentage is null where the mean size is within the margin. Agreement between methods doesn't show that they're right.", "quantities": [{"quantity": "the solution energy from the guest's element, with the replaced atom going to its own pure element, in eV", "methods_and_checks": ["Calculated in the DFT code at 0 K, at r²SCAN's structures, which began from a learned potential's search. The other methods are single points. These solution energies haven't been checked against measurements."], "members": [{"member": "TiN (N site)", "r²SCAN": 8.45, "PBEsol": 8.19, "RPBE": 7.29, "optB86b-vdW": 8.1}, {"member": "Ti₂AlN (N site)", "r²SCAN": 9.35, "PBEsol": 9.19, "RPBE": 8.2, "optB86b-vdW": 9.08}, {"member": "Ti₂N (N site)", "r²SCAN": 8.21, "PBEsol": 8.25, "RPBE": 7.31, "optB86b-vdW": 8.06}, {"member": "ordered TiAlN₂ (N site)", "r²SCAN": 10.27, "PBEsol": 9.59, "RPBE": 8.77, "optB86b-vdW": 9.62}, {"member": "ordered Ti₂CN (C site)", "r²SCAN": 6.11, "PBEsol": 5.72, "RPBE": 5.63, "optB86b-vdW": 5.73}, {"member": "ordered Ti₂CN (N site)", "r²SCAN": 7.56, "PBEsol": 7.48, "RPBE": 6.55, "optB86b-vdW": 7.39}, {"member": "V₂N (N site)", "r²SCAN": 8.08, "PBEsol": 8.28, "RPBE": 7.26, "optB86b-vdW": 8.02}, {"member": "hexagonal VN (N site)", "r²SCAN": 11.88, "PBEsol": 11.88, "RPBE": 10.65, "optB86b-vdW": 11.61}, {"member": "Nb₂N (N site)", "r²SCAN": 8.07, "PBEsol": 8.48, "RPBE": 7.39, "optB86b-vdW": 8.27}, {"member": "Nb₄N₃ (N site)", "r²SCAN": 7.94, "PBEsol": 8.13, "RPBE": 7.14, "optB86b-vdW": 7.92}, {"member": "hexagonal NbN (N site)", "r²SCAN": 11.16, "PBEsol": 10.99, "RPBE": 10.03, "optB86b-vdW": 10.89}, {"member": "orthorhombic MoN (N site)", "note": "Its own record lists a doubt.", "r²SCAN": 7.51, "PBEsol": 7.17, "RPBE": 6.38, "optB86b-vdW": 7.12}, {"member": "tetragonal Mo₂N (N site)", "note": "Its own record lists a doubt.", "r²SCAN": 7.15, "PBEsol": 7.53, "RPBE": 6.38, "optB86b-vdW": 7.29}, {"member": "HfN (N site)", "r²SCAN": 8.01, "PBEsol": 7.94, "RPBE": 7.02, "optB86b-vdW": 7.88}, {"member": "Ta₂N (N site)", "r²SCAN": 8.87, "PBEsol": 9.09, "RPBE": 8.0, "optB86b-vdW": 8.88}, {"member": "Ta₄N₅ (N site)", "r²SCAN": 5.35, "PBEsol": 5.1, "RPBE": 4.66, "optB86b-vdW": 5.15}, {"member": "Ta₅N₆ (N site)", "note": "Its own record lists a doubt.", "r²SCAN": 5.38, "PBEsol": 5.31, "RPBE": 4.77, "optB86b-vdW": 5.28}, {"member": "ordered Ta₄N₃ (N site)", "note": "Its own record lists a doubt.", "r²SCAN": 8.16, "PBEsol": 8.47, "RPBE": 7.32, "optB86b-vdW": 8.19}, {"member": "ordered TiTaN₂ (N site)", "r²SCAN": 7.52, "PBEsol": 7.63, "RPBE": 6.66, "optB86b-vdW": 7.48}, {"member": "ε-TaN (N site)", "note": "Its own record lists a doubt.", "r²SCAN": 9.82, "PBEsol": 9.43, "RPBE": 8.61, "optB86b-vdW": 9.41}, {"member": "θ-TaN (N site)", "note": "Its own record lists a doubt.", "r²SCAN": 12.23, "PBEsol": 11.92, "RPBE": 10.9, "optB86b-vdW": 11.81}, {"member": "NbO-type WN (N site)", "r²SCAN": 5.51, "PBEsol": 5.43, "RPBE": 4.89, "optB86b-vdW": 5.45}, {"member": "tetragonal W₂N (N site)", "note": "Its own record lists a doubt.", "r²SCAN": 8.08, "PBEsol": 7.97, "RPBE": 6.94, "optB86b-vdW": 7.85}], "agreement": {"margin": 0.05, "all methods": {"on_each_member's_sign": {"agree": 23, "disagree": 0}, "on_each_pair's_order": {"agree": 232, "disagree": 10, "too_close_to_tell": 11}}, "PBEsol against r²SCAN": {"on_each_member's_sign": {"agree": 23, "disagree": 0}, "on_each_pair's_order": {"agree": 232, "disagree": 8, "too_close_to_tell": 13}, "mean_difference": -0.0652, "mean_absolute_difference_as_percent_of_the_mean_size": 2.7, "mean_absolute_difference_in_changes_between_members_as_percent_of_their_mean_size": 15.0}, "RPBE against r²SCAN": {"on_each_member's_sign": {"agree": 23, "disagree": 0}, "on_each_pair's_order": {"agree": 234, "disagree": 6, "too_close_to_tell": 13}, "mean_difference": -0.953, "mean_absolute_difference_as_percent_of_the_mean_size": 11.5, "mean_absolute_difference_in_changes_between_members_as_percent_of_their_mean_size": 14.3}, "optB86b-vdW against r²SCAN": {"on_each_member's_sign": {"agree": 23, "disagree": 0}, "on_each_pair's_order": {"agree": 235, "disagree": 6, "too_close_to_tell": 12}, "mean_difference": -0.182, "mean_absolute_difference_as_percent_of_the_mean_size": 2.6, "mean_absolute_difference_in_changes_between_members_as_percent_of_their_mean_size": 11.0}}}, {"quantity": "the migration barrier of the guest and a vacancy as a pair, along the easiest direction, in eV", "methods_and_checks": ["Calculated in the DFT code at 0 K, at r²SCAN's structures, which began from a learned potential's search. The other methods are single points. In compounds, activation energies were on average 51% off the measured ones, and 9 of 10 were too high. That misses our mark for the values."], "members": [{"member": "TiN (N site)", "r²SCAN": 3.51, "PBEsol": 3.49, "RPBE": 3.09, "optB86b-vdW": 3.44}, {"member": "ordered TiAlN₂ (N site)", "r²SCAN": 3.88, "PBEsol": 3.48, "RPBE": 3.33, "optB86b-vdW": 3.5}, {"member": "hexagonal VN (N site)", "note": "A host atom's hop limits the path, and atoms can take wrong sites well under its top. Cycles with two host atoms on wrong sites weren't tried, so the barrier is an upper bound. Its own record lists a doubt.", "r²SCAN": 3.79, "PBEsol": 3.67, "RPBE": 3.41, "optB86b-vdW": 3.62}, {"member": "hexagonal NbN (N site)", "note": "Its own record lists a doubt.", "r²SCAN": 3.6, "PBEsol": 3.27, "RPBE": 3.2, "optB86b-vdW": 3.34}, {"member": "HfN (N site)", "r²SCAN": 3.46, "PBEsol": 3.5, "RPBE": 3.24, "optB86b-vdW": 3.43}, {"member": "ordered TiTaN₂ (N site)", "r²SCAN": 2.84, "PBEsol": 2.94, "RPBE": 2.57, "optB86b-vdW": 2.91}, {"member": "θ-TaN (N site)", "note": "Its own record lists a doubt.", "r²SCAN": 4.43, "PBEsol": 3.98, "RPBE": 3.95, "optB86b-vdW": 4.07}], "agreement": {"margin": 0.05, "all methods": {"on_each_member's_sign": {"agree": 7, "disagree": 0}, "on_each_pair's_order": {"agree": 15, "disagree": 3, "too_close_to_tell": 3}}, "PBEsol against r²SCAN": {"on_each_member's_sign": {"agree": 7, "disagree": 0}, "on_each_pair's_order": {"agree": 15, "disagree": 3, "too_close_to_tell": 3}, "mean_difference": -0.169, "mean_absolute_difference_as_percent_of_the_mean_size": 5.7, "mean_absolute_difference_in_changes_between_members_as_percent_of_their_mean_size": 48.2}, "RPBE against r²SCAN": {"on_each_member's_sign": {"agree": 7, "disagree": 0}, "on_each_pair's_order": {"agree": 18, "disagree": 1, "too_close_to_tell": 2}, "mean_difference": -0.389, "mean_absolute_difference_as_percent_of_the_mean_size": 10.7, "mean_absolute_difference_in_changes_between_members_as_percent_of_their_mean_size": 24.6}, "optB86b-vdW against r²SCAN": {"on_each_member's_sign": {"agree": 7, "disagree": 0}, "on_each_pair's_order": {"agree": 17, "disagree": 3, "too_close_to_tell": 1}, "mean_difference": -0.171, "mean_absolute_difference_as_percent_of_the_mean_size": 5.3, "mean_absolute_difference_in_changes_between_members_as_percent_of_their_mean_size": 37.4}}}, {"quantity": "the activation energy at a fixed concentration of vacancies, in eV", "methods_and_checks": ["Calculated in the DFT code at 0 K, at r²SCAN's structures, which began from a learned potential's search. The other methods are single points. In compounds, activation energies were on average 51% off the measured ones, and 9 of 10 were too high. That misses our mark for the values."], "members": [{"member": "TiN (N site)", "r²SCAN": 3.47, "PBEsol": 3.44, "RPBE": 3.05, "optB86b-vdW": 3.4}, {"member": "ordered TiAlN₂ (N site)", "r²SCAN": 2.57, "PBEsol": 2.55, "RPBE": 2.27, "optB86b-vdW": 2.48}, {"member": "hexagonal VN (N site)", "note": "A host atom's hop limits the path, and atoms can take wrong sites well under its top. Cycles with two host atoms on wrong sites weren't tried, so the barrier is an upper bound. Its own record lists a doubt.", "r²SCAN": 2.53, "PBEsol": 2.53, "RPBE": 2.26, "optB86b-vdW": 2.46}, {"member": "hexagonal NbN (N site)", "note": "Its own record lists a doubt.", "r²SCAN": 2.71, "PBEsol": 2.31, "RPBE": 2.3, "optB86b-vdW": 2.39}, {"member": "HfN (N site)", "r²SCAN": 3.29, "PBEsol": 3.37, "RPBE": 3.09, "optB86b-vdW": 3.26}, {"member": "ordered TiTaN₂ (N site)", "r²SCAN": 2.57, "PBEsol": 2.22, "RPBE": 2.12, "optB86b-vdW": 2.32}, {"member": "θ-TaN (N site)", "note": "Its own record lists a doubt.", "r²SCAN": 3.23, "PBEsol": 2.87, "RPBE": 2.84, "optB86b-vdW": 2.93}], "agreement": {"margin": 0.05, "all methods": {"on_each_member's_sign": {"agree": 7, "disagree": 0}, "on_each_pair's_order": {"agree": 15, "disagree": 2, "too_close_to_tell": 4}}, "PBEsol against r²SCAN": {"on_each_member's_sign": {"agree": 7, "disagree": 0}, "on_each_pair's_order": {"agree": 16, "disagree": 2, "too_close_to_tell": 3}, "mean_difference": -0.154, "mean_absolute_difference_as_percent_of_the_mean_size": 6.1, "mean_absolute_difference_in_changes_between_members_as_percent_of_their_mean_size": 50.6}, "RPBE against r²SCAN": {"on_each_member's_sign": {"agree": 7, "disagree": 0}, "on_each_pair's_order": {"agree": 15, "disagree": 0, "too_close_to_tell": 6}, "mean_difference": -0.349, "mean_absolute_difference_as_percent_of_the_mean_size": 12.0, "mean_absolute_difference_in_changes_between_members_as_percent_of_their_mean_size": 23.6}, "optB86b-vdW against r²SCAN": {"on_each_member's_sign": {"agree": 7, "disagree": 0}, "on_each_pair's_order": {"agree": 16, "disagree": 2, "too_close_to_tell": 3}, "mean_difference": -0.161, "mean_absolute_difference_as_percent_of_the_mean_size": 5.5, "mean_absolute_difference_in_changes_between_members_as_percent_of_their_mean_size": 30.7}}}, {"quantity": "the binding energy of the lowest pair of the guest and a vacancy, positive where they attract, in eV", "methods_and_checks": ["Calculated in the DFT code at 0 K, at r²SCAN's structures, which began from a learned potential's search. The other methods are single points. In compounds, activation energies were on average 51% off the measured ones, and 9 of 10 were too high. That misses our mark for the values."], "members": [{"member": "TiN (N site)", "r²SCAN": 0.04, "PBEsol": 0.05, "RPBE": 0.04, "optB86b-vdW": 0.04}, {"member": "ordered TiAlN₂ (N site)", "r²SCAN": 1.31, "PBEsol": 0.92, "RPBE": 1.06, "optB86b-vdW": 1.02}, {"member": "hexagonal VN (N site)", "note": "A host atom's hop limits the path, and atoms can take wrong sites well under its top. Cycles with two host atoms on wrong sites weren't tried, so the barrier is an upper bound. Its own record lists a doubt.", "r²SCAN": 1.26, "PBEsol": 1.13, "RPBE": 1.16, "optB86b-vdW": 1.16}, {"member": "hexagonal NbN (N site)", "note": "Its own record lists a doubt.", "r²SCAN": 0.89, "PBEsol": 0.96, "RPBE": 0.9, "optB86b-vdW": 0.94}, {"member": "HfN (N site)", "r²SCAN": 0.18, "PBEsol": 0.14, "RPBE": 0.15, "optB86b-vdW": 0.16}, {"member": "ordered TiTaN₂ (N site)", "r²SCAN": 0.27, "PBEsol": 0.72, "RPBE": 0.45, "optB86b-vdW": 0.59}, {"member": "θ-TaN (N site)", "note": "Its own record lists a doubt.", "r²SCAN": 1.2, "PBEsol": 1.11, "RPBE": 1.11, "optB86b-vdW": 1.14}], "agreement": {"margin": 0.05, "all methods": {"on_each_member's_sign": {"agree": 6, "disagree": 0, "too_close_to_tell": 1}, "on_each_pair's_order": {"agree": 17, "disagree": 1, "too_close_to_tell": 3}}, "PBEsol against r²SCAN": {"on_each_member's_sign": {"agree": 6, "disagree": 0, "too_close_to_tell": 1}, "on_each_pair's_order": {"agree": 17, "disagree": 1, "too_close_to_tell": 3}, "mean_difference": -0.0171, "mean_absolute_difference_as_percent_of_the_mean_size": 22.9, "mean_absolute_difference_in_changes_between_members_as_percent_of_their_mean_size": 43.8}, "RPBE against r²SCAN": {"on_each_member's_sign": {"agree": 6, "disagree": 0, "too_close_to_tell": 1}, "on_each_pair's_order": {"agree": 18, "disagree": 0, "too_close_to_tell": 3}, "mean_difference": -0.04, "mean_absolute_difference_as_percent_of_the_mean_size": 12.8, "mean_absolute_difference_in_changes_between_members_as_percent_of_their_mean_size": 23.2}, "optB86b-vdW against r²SCAN": {"on_each_member's_sign": {"agree": 6, "disagree": 0, "too_close_to_tell": 1}, "on_each_pair's_order": {"agree": 18, "disagree": 1, "too_close_to_tell": 2}, "mean_difference": -0.0143, "mean_absolute_difference_as_percent_of_the_mean_size": 16.3, "mean_absolute_difference_in_changes_between_members_as_percent_of_their_mean_size": 31.7}}}]}